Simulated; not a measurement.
{"formula": "CaCuScSeS2", "space_group": "Cmcm", "property": "Seebeck coefficient against doping and temperature", "of": {"carriers": "holes"}, "method": {"name": "Boltzmann equation at a constant relaxation time, on r²SCAN's bands with spin–orbit coupling", "program": "The DFT code and BoltzTraP2 26.3.1", "known_error": "In our tests on 18 doped crystals with gaps under 1 eV in r²SCAN, it missed 76 measured coefficients by 24 μV/K in the median, and nine in ten by under 100. Our checks add no k-points between the lines that a note describes, so a value can occasionally be off by several times what they show, above all where many bands cross near an edge, as in a supercell."}, "notes": ["Each mass is that of one parabolic band with as many holes and the same conductivity or Seebeck coefficient. Those are of the holes alone, and count the undoped crystal's own among them.", "While one sign of carrier conducts, the coefficient depends on how the relaxation time changes with energy, and not on its length. The second set of values has scattering in proportion to the density of states, which in doped crystals missed measurements by more, nearly always falling short, and sometimes had the wrong sign.", "Doping only moves the Fermi level in the static crystal's bands, which is crude at 10²¹ per cm³. Phonon drag and polarons are left out, and whether the crystal can be so doped or so heated isn't calculated.", "The remaining notes are on the crystal's structure and ground state.", "r²SCAN puts Cu's and Ag's filled d levels too high, so such a compound's gap is typically 0.6 to 1.1 eV too narrow, and can close."], "caution": "Some of these results are doubtful; see the notes after them.", "values": {"net_doping_per_cm3": [1e+18, 1e+19, 1e+20, 1e+21], "seebeck_coefficient_microvolt_per_K": {"300 K": [532, 338, 172, 60], "600 K": [654, 457, 267, 103], "900 K": [536, 509, 316, 132]}, "seebeck_coefficient_with_scattering_by_density_of_states_microvolt_per_K": {"300 K": [446, 252, 94, 43], "600 K": [570, 374, 192, 74], "900 K": [425, 441, 253, 97]}, "seebeck_coefficient_by_axis_microvolt_per_K": {"a": {"300 K": [528, 333, 165, 55], "600 K": [644, 447, 257, 98], "900 K": [481, 500, 308, 130]}, "b": {"300 K": [498, 303, 137, 49], "600 K": [622, 426, 240, 106], "900 K": [167, 503, 323, 179]}, "c": {"300 K": [543, 350, 185, 66], "600 K": [670, 472, 282, 108], "900 K": [645, 520, 325, 134]}}, "conductivity_over_relaxation_time_1e18_per_ohm_m_s": {"300 K": [0.033, 0.33, 3.0, 26], "600 K": [0.028, 0.28, 2.7, 25], "900 K": [0.032, 0.26, 2.5, 23]}, "conductivity_over_relaxation_time_by_axis_1e18_per_ohm_m_s": {"a": {"300 K": [0.061, 0.6, 5.4, 41], "600 K": [0.049, 0.49, 4.7, 39], "900 K": [0.056, 0.43, 4.2, 37]}, "b": {"300 K": [0.0033, 0.032, 0.24, 1.4], "600 K": [0.0021, 0.021, 0.19, 1.4], "900 K": [0.0031, 0.018, 0.17, 1.5]}, "c": {"300 K": [0.035, 0.34, 3.3, 35], "600 K": [0.033, 0.33, 3.3, 34], "900 K": [0.038, 0.33, 3.2, 31]}}, "undoped_seebeck_coefficient_microvolt_per_K": {"600 K": 18, "900 K": 9}, "undoped_seebeck_coefficient_with_scattering_by_density_of_states_microvolt_per_K": {"600 K": -140, "900 K": -121}, "undoped_seebeck_coefficient_by_axis_microvolt_per_K": {"a": {"600 K": -99, "900 K": -109}, "b": {"600 K": -668, "900 K": -456}, "c": {"600 K": 463, "900 K": 381}}, "undoped_conductivity_over_relaxation_time_1e18_per_ohm_m_s": {"600 K": 0.00042, "900 K": 0.02}, "undoped_conductivity_over_relaxation_time_by_axis_1e18_per_ohm_m_s": {"a": {"600 K": 0.00081, "900 K": 0.039}, "b": {"600 K": 9.1e-05, "900 K": 0.0038}, "c": {"600 K": 0.00035, "900 K": 0.017}}, "undoped_carriers_of_each_sign_per_cm3": {"600 K": 7400000000000000.0, "900 K": 3.8e+17}, "fermi_level_below_the_valence_band_top_eV": {"300 K": [-0.09, -0.03, 0.05, 0.2], "600 K": [-0.25, -0.13, 0.0, 0.19], "900 K": [-0.43, -0.26, -0.07, 0.17]}, "conductivity_mass_in_electron_masses": {"300 K": [0.85, 0.87, 0.95, 1.1], "600 K": [1.0, 1.0, 1.0, 1.1], "900 K": [1.1, 1.1, 1.1, 1.2]}, "seebeck_mass_in_electron_masses": {"300 K": [1.4, 1.4, 1.6, 2.0], "600 K": [1.7, 1.7, 1.8, 1.9], "900 K": [1.8, 1.8, 1.8, 1.7]}, "highest_power_factor_over_relaxation_time_1e10_W_per_m_K2_s": {"300 K": 11, "600 K": 29, "900 K": 43}, "doping_at_that_power_factor_per_cm3": {"300 K": 4e+20, "600 K": 5e+20, "900 K": 7e+20}, "seebeck_coefficient_at_that_power_factor_microvolt_per_K": {"300 K": 96, "600 K": 144, "900 K": 165}, "with_a_coefficient_of_at_least_100_microvolt_per_K": {"highest_power_factor_over_relaxation_time_1e10_W_per_m_K2_s": {"300 K": 11}, "doping_at_that_power_factor_per_cm3": {"300 K": 4e+20}, "seebeck_coefficient_at_that_power_factor_microvolt_per_K": {"300 K": 101}}, "gap_of_these_bands_eV": 1.0}, "structure": {"cell": {"a": 3.777, "b": 12.76, "c": 10.043}, "sites": [["Ca", "4c", 0, 0.2313, 0.25], ["Cu", "4c", 0, 0.5256, 0.25], ["Sc", "4a", 0, 0, 0], ["Se", "4c", 0, 0.9073, 0.25], ["S", "8f", 0, 0.3691, 0.5677]], "relaxed_in": "r²SCAN", "starting_structure": "a calculated one from the Open Quantum Materials Database"}, "ground_state": {"method": "r²SCAN", "program": "dft", "energy_above_hull_meV_per_atom": 33, "magnetic_order": "none"}, "notes_on_the_results": {"notes": ["The undoped crystal's own electrons and holes change the coefficient by 10 μV/K or more up to 10¹⁸ per cm³ at 900 K, and the second set's often at heavier doping and lower temperature too. Those values hang on the gap, and on giving electrons and holes the same relaxation time. r²SCAN usually makes a gap too narrow. HSE06 gives these bands a gap of 1.64 eV.", "The bands have a gap of 1.00 eV, against a gap of 1.03 eV without spin–orbit coupling.", "Within 0.3 eV of their top, the valence bands have maxima at Γ (one valley) and at Γ (one valley, 0.09 eV lower).", "The sums count the calculated bands' states within 1.2 eV of the band edges, with BoltzTraP2's limit on the Fermi function's argument (fd._FD_XMAX) set to 60. For the second set, our script finds the mean squared velocity at each energy in bins of 0.005 meV, on up to eight randomly shifted k-meshes.", "BoltzTraP2 interpolated the bands from 729 k-points that symmetry leaves distinct, and misses further points near the edges by about 1 meV. The crystal's lattice planes lie up to 10.0 Å apart, so each k-point near a band edge was put on a line of 16 across the zone, at right angles to those planes. As a check, the sums were repeated with lines of half as many, and with a Fourier series that is smoother from one line to the next, each time with other random shifts. That changes the given tables of Seebeck coefficients and conductivities by 2% or less, with a coefficient's size taken as at least 86 μV/K and at most 500.", "The undoped values hang on the gap, and the coefficient above all on the assumption that electrons and holes have the same relaxation time. At 600 and 900 K the two sets disagree even in its sign, so the bands alone don't settle it. At 600 K they hold only for a perfect crystal, since a real one's defects can outnumber so few carriers. At 300 K so few carriers cross the gap that they aren't given.", "The values without an axis are for grains of all orientations side by side. It can conduct under 5% as well along b as it does at best, so the coefficient there is of little use, and a few carriers of the other sign can set it.", "The highest power factor is sought among the dopings of 10¹⁷ to 10²¹ per cm³ that give the coefficient the carriers' own sign, and leave the Fermi level within 0.5 eV of the gap. At 300 K its coefficient is under 100 μV/K in size, so the carriers' own conduction of heat would leave a poor thermoelectric."]}, "run_times": {"this_property": ["r²SCAN+SOC single point with band energies, 3 runs (12 atoms, 48 k-points): from 22 s (bands at 42 k-points) to 45 s (bands at 70 k-points) on 16 vCPUs (Intel Xeon), summing to 1.8 min.", "r²SCAN+SOC single point with band energies, 3 runs (12 atoms, 48 k-points, bands at 191 k-points): 2.5 to 3.4 min each on 16 vCPUs (Intel Xeon), summing to 8.6 min.", "BoltzTraP2, band interpolation and Boltzmann transport, 3 runs (12 atoms, 10 bands): from 12 s (385 irreducible k-points) to 17 s (729 irreducible k-points) on 4 vCPUs (AMD EPYC), summing to 43 s.", "BoltzTraP2, band interpolation and search for valleys (12 atoms, 10 bands, 162 irreducible k-points): 2 s on 4 vCPUs (AMD EPYC).", "Together these used 2.8 vCPU-hours."]}}